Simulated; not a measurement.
{"formula": "FeSnSbO6", "space_group": "P-31c", "property": "Bader charges", "method": {"name": "r²SCAN+U (U = 2.5 eV on Fe), with Bader's analysis of the density", "program": "our DFT code", "known_error": "In our tests on over 100 crystals, our DFT code's and VASP's mean charges of an element differed by 0.01 e in the median, and by about 0.3 e at most, in perchlorates, where our DFT code's match a calculation with all the electrons."}, "notes": ["A Bader charge is not an oxidation state: in a salt it's usually smaller, and in an alloy it also counts how the atoms share the space.", "Our own script averages the atoms' charges, and gives any maximum of the density on a bond between two like atoms of a non-metal or metalloid to those atoms.", "The values leave out spin–orbit coupling.", "The remaining notes are on the crystal's structure and ground state.", "In our tests on oxides, the gap in r²SCAN with a U missed measured ones by 0.5 eV on average, and was about as often too wide as too narrow.", "r²SCAN+U can choose the wrong magnetic order, or give one to a crystal that really has none."], "values": {"mean_charges_e": {"Fe": 2.02, "Sn": 2.56, "Sb": 3.04, "O": -1.27}, "mean_basin_volumes_Å3": {"Fe": 8.1, "Sn": 9.8, "Sb": 8.9, "O": 12.6}}, "structure": {"cell": {"a": 5.193, "c": 8.752}, "sites": [["Fe", "2b", 0, 0, 0], ["Sn", "2c", "1/3", "2/3", 0.25], ["Sb", "2d", "2/3", "1/3", 0.25], ["O", "12i", 0.0108, 0.3428, 0.6274]], "relaxed_in": "r²SCAN+U (U = 2.5 eV on Fe)", "starting_structure": "a calculated one from the Alexandria database"}, "ground_state": {"method": "r²SCAN+U", "program": "our DFT code", "energy_above_hull_meV_per_atom": 122, "magnetic_order": "antiferromagnetic"}, "notes_on_the_results": {"notes": ["The remaining notes are on the crystal's structure and ground state.", "The crystal lies 122 meV per atom above another structure of this formula, one built by analogy with a form of CrSnSbO₆, in space group P4_2nm."]}, "run_times": {"this_property": ["Our DFT code, r²SCAN+U single point with Bader charges (18 atoms, 245 k-points, spin-polarised): 28 s on 16 vCPUs (Intel Xeon)."]}}